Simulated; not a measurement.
{"material": "amorphous SiO₂/largely crystalline HfO₂ with an oxide layer of 75% Dy and 25% Zr", "family": "dipole layers between amorphous silica and largely crystalline hafnia", "design": {"dopant": "Dy", "codopant": "Zr", "share": 25}, "added_cations_1e14_per_cm2": {"Dy": 5.44, "Zr": 1.81}, "method": "Learned potentials made this structure. NEP89 quenched the two films, and PET-MAD relaxed them, and then, with every mass set to 25 u, melted the middle of the stack at 5000 K, held it at 3200 K for 4.5 ps, cooled it to 1400 K in 9 ps and then to 100 K, and relaxed it. r²SCAN in our DFT code at 500 eV (PAW, Γ point, dipole correction) then relaxed it for up to 12 steps, towards 0.12 eV/Å. Atoms tagged 0 stayed where the potentials put them, and those tagged 2 moved as one body. The undoped stacks' and crystalline oxides' values were calculated beforehand in our DFT code, with the same PAW files. A threshold shift is the vacuum step of a blank, which is the same stack with a layer of HfO₂, less this stack's. The learned potential is poor for open 4f shells, so it melted Y in place of Dy, and only the DFT relaxation tells the two apart. There Dy is trivalent, with its 4f electrons held in the core, so their levels are left out of the gap.", "check_against_measurements": "This method missed its check: for six elements, differences between mean shifts were 0.32 V off, where 0.25 was allowed and predicting no change gives 0.44. That supports a large change's direction, and not its size. The other quantities are unchecked. Measured with Dy alone, in other stacks: about −0.25 V from a 1 nm cap, of which an unknown share reached the interface (Van Elshocht et al., Journal of Vacuum Science and Technology B 27, 209, 2009). No measured shift was compared for Zr.", "limits": "There is no silicon channel, gate metal or fixed charge, and the layer was put at the interface by hand. The potentials have no explicit long-range electrostatics. PET-MAD's energies favour large dipoles more than r²SCAN's do, so it probably exaggerates differences between layers. The slab's free faces can set its gap. The melt's height is fixed by an assumed volume for each oxide, which the added thickness mostly repeats.", "note": "This is one small glass. Its step scatters from glass to glass by 0.6 to 1.2 V, depending on the layer, so only the mean of many is a prediction. A state's shares are as our DFT code divides it among the atoms, and another division would give other shares.", "caution": "Some of these results are doubtful; see the notes after them.", "zero_of_the_shifts": "The blank only adds HfO₂ to HfO₂, which should shift nothing, yet its vacuum step lies 0.26 ± 0.05 V from that of the stack with no layer, for an unknown cause. So the zero of these shifts is unsure by about that much, and those from the blank were mostly more negative than the measured ones.", "threshold_shift_of_all_cells_V": {"mean": -0.361, "standard_error": 0.074, "cells": 127, "mean_from_the_stack_with_no_layer": -0.1}, "r2SCAN": {"vacuum_step_hafnia_less_silica_eV": -0.959, "slab_gap_eV": 4.215, "highest_filled_state_shares": {"O": 0.95, "Si": 0.03, "Hf": 0.01, "Dy": 0.02, "Zr": 0.0}, "lowest_empty_state_shares": {"O": 0.33, "Si": 0.03, "Hf": 0.0, "Dy": 0.03, "Zr": 0.6}, "threshold_shift_V": -0.459, "largest_force_left_eV_per_angstrom": 0.082, "dopants": {"Dy": {"effective_coordination_number": 5.04, "oxygen_bond_angstrom": 2.254, "share_of_its_oxygens_on_Si": 0.68, "share_of_its_oxygens_on_Hf": 0.27}, "Zr": {"effective_coordination_number": 4.68, "oxygen_bond_angstrom": 2.073, "share_of_its_oxygens_on_Si": 0.88, "share_of_its_oxygens_on_Hf": 0.0}}, "Si_O_Si_bridges": 37, "oxygens_on_one_Si": 22, "O_O_bonds": 0}, "structure_from_the_learned_potentials": {"cell_angstrom": [10.5, 10.5, 29.0], "elements": "O O O O O O Si O O O O O Si Si O O Si O O Si O O Si Si O O O Si O Si Si O O O O O Si O O O Si O O Si Si Si O Si Si Si Si Si O O Si Si O O O O O Si O O Si O O O O O O O Hf O Hf Hf O Hf Hf Hf O Hf O O O O O O O Hf Hf O Hf Hf O O O O Hf O O O Hf O O O O Hf O O O O O Hf O O O Hf Hf Hf O Hf O O O Hf Hf O O O O O O O O O O Hf Hf O O O Hf O O O Dy O O Zr O O Zr O O O Dy Dy O O O Dy Dy O Dy", "tags": "110111010000111101000011111101010110011010100010111110011111100110000001211121212222122121212111212211212112111221112111122221221122122221211122111111111111111111111", "positions_angstrom": [[6.654, 4.019, 10.946], [10.272, 9.264, 10.772], [5.738, 10.232, 6.167], [2.209, 2.946, 11.714], [1.298, 4.852, 10.324], [5.098, 2.029, 9.753], [6.43, 6.566, 7.395], [10.228, 6.64, 11.38], [1.25, 0.537, 7.28], [0.655, 1.933, 5.16], [3.642, 8.702, 6.605], [6.142, 5.999, 8.917], [4.715, 6.198, 9.827], [0.756, 2.506, 12.388], [10.052, 1.336, 8.973], [3.449, 2.804, 15.056], [0.728, 7.141, 7.796], [2.169, 2.405, 9.294], [9.621, 7.134, 5.25], [8.644, 1.46, 8.134], [10.139, 5.967, 7.554], [3.02, 0.403, 5.487], [2.497, 3.739, 10.252], [1.673, 7.366, 16.945], [5.753, 9.93, 12.709], [6.061, 10.132, 10.105], [8.231, 10.041, 12.144], [0.554, 5.264, 11.724], [0.461, 9.756, 5.054], [4.608, 3.994, 15.078], [0.999, 1.764, 8.317], [10.442, 1.19, 11.856], [2.16, 6.698, 7.144], [1.075, 7.513, 9.304], [6.988, 1.618, 11.494], [4.944, 6.432, 6.681], [1.363, 0.512, 5.664], [7.654, 2.41, 9.016], [0.385, 7.324, 18.07], [7.773, 0.113, 7.908], [4.663, 0.463, 9.566], [8.379, 9.39, 5.738], [4.75, 7.035, 11.234], [7.14, 9.61, 6.795], [4.124, 10.233, 6.545], [3.674, 7.267, 7.316], [7.067, 4.699, 18.338], [10.28, 2.947, 6.145], [0.613, 7.887, 10.764], [6.753, 0.002, 11.558], [9.876, 10.173, 12.052], [6.564, 2.632, 10.205], [10.248, 3.841, 12.118], [0.056, 8.493, 7.201], [9.87, 8.713, 5.748], [7.253, 7.246, 16.566], [10.474, 9.494, 13.409], [1.903, 8.095, 11.749], [3.823, 4.727, 9.961], [1.486, 5.698, 12.976], [8.32, 5.309, 13.86], [9.252, 5.818, 6.197], [8.962, 2.128, 6.683], [1.008, 2.347, 13.959], [9.324, 5.562, 15.06], [9.746, 4.379, 5.554], [3.961, 7.389, 8.911], [6.796, 8.162, 7.458], [7.65, 5.815, 6.603], [4.055, 0.388, 8.038], [0.745, 3.134, 7.46], [3.602, 10.315, 10.609], [5.216, 6.653, 22.415], [8.705, 4.23, 20.137], [5.175, 0.523, 18.59], [8.777, 5.7, 18.654], [5.215, 2.769, 23.889], [6.933, 8.467, 19.797], [3.466, 4.065, 23.518], [1.735, 0.525, 18.452], [1.716, 2.77, 23.891], [6.967, 9.316, 23.516], [10.466, 0.286, 22.13], [6.966, 2.815, 21.934], [1.588, 0.847, 16.417], [5.218, 8.021, 23.886], [5.216, 10.462, 23.94], [3.505, 1.839, 18.3], [3.464, 2.814, 21.934], [1.683, 5.579, 18.805], [3.466, 9.316, 23.516], [6.888, 9.914, 18.349], [6.964, 4.065, 23.518], [10.415, 3.076, 19.84], [1.775, 9.486, 19.986], [1.727, 6.941, 20.315], [3.466, 0.287, 22.127], [8.186, 1.94, 14.363], [8.714, 6.652, 22.416], [10.469, 8.066, 21.93], [3.505, 9.865, 18.134], [8.709, 1.692, 20.252], [10.466, 9.313, 23.517], [1.638, 1.66, 20.195], [3.467, 5.538, 22.129], [6.859, 1.956, 18.31], [1.688, 5.793, 16.581], [1.715, 6.651, 22.414], [10.45, 4.642, 18.401], [8.48, 0.73, 16.521], [5.21, 4.219, 19.97], [8.716, 8.02, 23.887], [8.715, 10.462, 23.945], [6.944, 3.194, 19.887], [3.356, 4.613, 18.388], [10.446, 9.935, 18.351], [10.467, 2.813, 21.936], [8.689, 0.47, 18.554], [10.499, 8.473, 19.818], [3.471, 3.103, 19.843], [8.7, 9.467, 20.083], [5.217, 1.402, 22.416], [3.467, 8.065, 21.932], [1.716, 5.211, 23.942], [5.215, 5.211, 23.943], [5.165, 5.478, 18.186], [1.716, 1.402, 22.418], [8.717, 2.771, 23.891], [5.232, 6.982, 19.806], [5.204, 1.688, 20.294], [8.712, 5.211, 23.945], [6.964, 5.538, 22.129], [2.939, 7.305, 18.045], [6.969, 8.066, 21.931], [1.715, 8.02, 23.885], [6.968, 0.29, 22.128], [1.717, 10.461, 23.944], [3.472, 8.403, 19.727], [10.465, 4.065, 23.52], [5.743, 6.75, 16.738], [5.153, 9.532, 20.076], [8.889, 6.913, 20.254], [8.718, 1.403, 22.419], [10.464, 5.538, 22.131], [5.909, 3.452, 14.267], [10.08, 4.167, 15.506], [6.871, 2.585, 16.175], [10.387, 6.766, 14.741], [5.524, 0.742, 15.987], [3.963, 8.832, 11.907], [3.126, 9.249, 13.681], [8.417, 6.016, 16.399], [1.234, 7.987, 13.851], [1.681, 4.142, 20.216], [7.703, 7.484, 18.147], [7.506, 8.388, 15.512], [7.248, 10.321, 14.788], [7.606, 3.575, 12.891], [3.826, 5.296, 14.626], [1.774, 8.443, 15.788], [5.232, 4.036, 16.611], [10.207, 1.898, 15.767], [3.358, 0.631, 15.283], [10.321, 1.967, 18.145], [1.839, 4.474, 14.789]]}, "structure_after_r2SCAN": {"cell_angstrom": [10.5, 10.5, 29.0], "elements": "O O O O O O Si O O O O O Si Si O O Si O O Si O O Si Si O O O Si O Si Si O O O O O Si O O O Si O O Si Si Si O Si Si Si Si Si O O Si Si O O O O O Si O O Si O O O O O O O Hf O Hf Hf O Hf Hf Hf O Hf O O O O O O O Hf Hf O Hf Hf O O O O Hf O O O Hf O O O O Hf O O O O O Hf O O O Hf Hf Hf O Hf O O O Hf Hf O O O O O O O O O O Hf Hf O O O Hf O O O Dy O O Zr O O Zr O O O Dy Dy O O O Dy Dy O Dy", "tags": "110111010000111101000011111101010110011010100010111110011111100110000001211121212222122121212111212211212112111221112111122221221122122221211122111111111111111111111", "positions_angstrom": [[6.719, 3.951, 10.968], [10.272, 9.159, 10.764], [5.738, 10.232, 6.167], [2.332, 2.89, 11.636], [1.348, 4.783, 10.254], [5.108, 1.993, 9.777], [6.43, 6.566, 7.395], [10.299, 6.533, 11.386], [1.25, 0.537, 7.28], [0.655, 1.933, 5.16], [3.642, 8.702, 6.605], [6.142, 5.999, 8.917], [4.724, 6.179, 9.811], [0.897, 2.378, 12.302], [10.052, 1.341, 8.974], [3.723, 2.553, 14.882], [0.728, 7.141, 7.796], [2.217, 2.368, 9.236], [9.621, 7.134, 5.25], [8.644, 1.46, 8.134], [10.139, 5.967, 7.554], [3.02, 0.403, 5.487], [2.567, 3.698, 10.185], [1.91, 7.077, 16.806], [5.8, 9.847, 12.652], [6.056, 10.068, 10.063], [8.274, 9.976, 12.119], [0.648, 5.159, 11.684], [0.461, 9.756, 5.054], [4.886, 3.732, 14.927], [0.999, 1.764, 8.317], [10.55, 1.082, 11.772], [2.16, 6.698, 7.144], [1.094, 7.467, 9.301], [7.067, 1.523, 11.409], [4.944, 6.432, 6.681], [1.363, 0.512, 5.664], [7.641, 2.42, 8.973], [0.628, 7.006, 17.924], [7.773, 0.113, 7.908], [4.665, 0.435, 9.563], [8.379, 9.39, 5.738], [4.776, 6.979, 11.224], [7.14, 9.61, 6.795], [4.124, 10.233, 6.545], [3.674, 7.267, 7.316], [7.375, 4.368, 18.158], [10.28, 2.947, 6.145], [0.64, 7.803, 10.768], [6.792, -0.075, 11.505], [9.926, 10.097, 12.032], [6.584, 2.592, 10.196], [10.378, 3.706, 12.058], [0.056, 8.493, 7.201], [9.87, 8.713, 5.748], [7.509, 6.985, 16.441], [10.486, 9.43, 13.41], [1.934, 8.039, 11.733], [3.869, 4.696, 9.889], [1.625, 5.572, 12.9], [8.551, 5.165, 13.725], [9.252, 5.818, 6.197], [8.962, 2.128, 6.683], [1.232, 2.169, 13.841], [9.557, 5.354, 14.931], [9.746, 4.379, 5.554], [3.961, 7.389, 8.911], [6.796, 8.162, 7.458], [7.65, 5.815, 6.603], [4.055, 0.388, 8.038], [0.745, 3.134, 7.46], [3.6, 10.294, 10.599], [5.522, 6.347, 22.244], [9.004, 3.942, 19.985], [5.482, 0.229, 18.403], [9.074, 5.403, 18.5], [5.521, 2.463, 23.718], [7.21, 8.187, 19.646], [3.771, 3.759, 23.348], [2.033, 0.217, 18.276], [2.022, 2.463, 23.72], [7.273, 9.01, 23.345], [10.772, -0.02, 21.959], [7.271, 2.509, 21.763], [1.858, 0.598, 16.262], [5.524, 7.715, 23.716], [5.521, 10.155, 23.77], [3.81, 1.554, 18.108], [3.769, 2.508, 21.763], [1.972, 5.275, 18.649], [3.772, 9.009, 23.345], [7.186, 9.612, 18.179], [7.269, 3.759, 23.348], [10.71, 2.78, 19.678], [2.074, 9.188, 19.81], [2.027, 6.641, 20.151], [3.772, -0.019, 21.956], [8.476, 1.752, 14.251], [9.019, 6.345, 22.246], [10.775, 7.76, 21.759], [3.804, 9.575, 17.94], [9.015, 1.395, 20.092], [10.772, 9.007, 23.347], [1.941, 1.362, 20.008], [3.773, 5.232, 21.959], [7.187, 1.648, 18.156], [1.954, 5.52, 16.398], [2.021, 6.345, 22.243], [10.743, 4.336, 18.24], [8.788, 0.433, 16.349], [5.514, 3.914, 19.805], [9.022, 7.714, 23.717], [9.021, 10.156, 23.775], [7.253, 2.891, 19.725], [3.65, 4.328, 18.237], [10.741, 9.632, 18.185], [10.772, 2.507, 21.766], [8.983, 0.169, 18.392], [10.782, 8.18, 19.662], [3.77, 2.8, 19.67], [8.988, 9.178, 19.92], [5.523, 1.096, 22.245], [3.773, 7.758, 21.761], [2.021, 4.905, 23.771], [5.521, 4.905, 23.772], [5.47, 5.169, 18.044], [2.021, 1.095, 22.247], [9.023, 2.464, 23.72], [5.523, 6.687, 19.651], [5.507, 1.39, 20.114], [9.018, 4.905, 23.774], [7.27, 5.231, 21.958], [3.185, 7.028, 17.882], [7.275, 7.76, 21.76], [2.021, 7.713, 23.714], [7.274, -0.017, 21.958], [2.022, 10.154, 23.773], [3.762, 8.11, 19.558], [10.77, 3.759, 23.35], [6.002, 6.482, 16.611], [5.435, 9.248, 19.901], [9.207, 6.616, 20.095], [9.023, 1.096, 22.249], [10.769, 5.231, 21.96], [6.196, 3.193, 14.142], [10.343, 3.976, 15.334], [7.169, 2.348, 16.048], [10.536, 6.644, 14.678], [5.859, 0.506, 15.882], [4.021, 8.788, 11.861], [3.218, 9.182, 13.624], [8.646, 5.735, 16.276], [1.299, 7.899, 13.818], [1.98, 3.843, 20.056], [7.978, 7.19, 18.018], [7.77, 8.132, 15.396], [7.582, 10.084, 14.671], [7.868, 3.407, 12.794], [4.122, 5.038, 14.461], [1.979, 8.21, 15.701], [5.496, 3.761, 16.462], [10.483, 1.679, 15.642], [3.68, 0.394, 15.197], [10.58, 1.682, 17.979], [2.132, 4.245, 14.601]]}, "notes_on_the_results": {"known_limit": "Where our DFT code holds a lanthanide's 4f shell in the core, it uses pslibrary's PAW files with an added f projector. That projector was set by agreement with VASP, so a repeat in VASP isn't wholly independent. "}, "run_times": ["melt and quench of 2 cells with the learned potential PET-MAD, 64 runs (165 atoms): 3,005 to 5,240 s each on 4 vCPUs (AMD EPYC).", "r²SCAN relaxation in our DFT code, 128 runs (165 atoms): 149 to 958 s each on 16 vCPUs (AMD EPYC, Intel Xeon).", "HSE06 single point in our DFT code, 4 runs (165 atoms): 611 to 1,019 s each on 16 vCPUs (AMD EPYC, Intel Xeon)."]}